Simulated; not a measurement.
{"formula": "La4GeTeSe2", "space_group": "P2/m", "property": "optical response and colour of a metal", "method": {"name": "r²SCAN+rVV10", "program": "dft", "known_error": "In our tests on 21 metals, its reflectance near 633 nm missed the measured one by 4 percentage points in the median, but by 19 to 28 in copper, TiN and AuAl₂, and in an earlier test by 38 in VN."}, "notes": ["The spectrum is that of independent particles, without local fields or spin–orbit coupling. The free electrons' damping isn't calculated, but taken as 0.1 eV. The transitions between bands are smeared by 0.1 eV, and their lifetimes, which would smooth peaks and dips, are left out.", "A reflectance is a flat surface's at normal incidence, and the colour is that of its mirror reflection in daylight. They and ε are means over polarisations. The film is free-standing and has that mean ε, and the sunlight is AM1.5G. The sphere is far smaller than the wavelength, and a value for a range is a mean over photon energy. The dip is the lowest clear local minimum from 390 to 750 nm, and its place is only rough.", "r²SCAN+rVV10 misplaces the f levels of La, so the transitions from or to them are unreliable.", "The lowest plasmon is taken as the first energy at which ε₁ rises through zero with an ε₂ under 2, or under 5 if that zero is sharp. The strongest peak of energy loss can lie far higher. Over 8 eV ε₁ often grazes zero, so the plasmon can be many eV wide, and another zero could have counted. Its energy hasn't been tested against measurement."], "values": {"unscreened_plasma_energy_of_free_electrons_eV": 3.51, "least_unscreened_plasma_energy_over_polarisations_eV": 3.17, "polarisation_of_plasmon_and_onset": "in the direction in which the crystal conducts best", "lowest_plasmon_eV": 10.97, "interband_onset_eV": null, "reflectance_percent": {"450 nm": 26, "550 nm": 26, "633 nm": 28, "650 nm": 29}, "permittivity_at_633_nm": {"ε1": 3.4, "ε2": 6.3}, "dip_in_reflectance": {"wavelength_nm": 400, "reflectance_percent": 25}, "interband_ε2": {"0.5 eV": 12, "0.75 eV": 6.3, "1 eV": 3.3, "1.25 eV": 3.6, "1.5 eV": 5.9, "2 eV": 5.9, "3 eV": 5.3, "5 eV": 8.8}, "colour_CIELAB": {"L*": 59, "a*": 1, "b*": 0, "C*": 1}, "sunlight_absorbed_by_an_opaque_piece_percent": 63, "daylight_through_a_10_nm_film_percent": 56, "width_of_hyperbolic_range_eV": 0.0, "absorption_of_a_small_sphere_in_water_um2_per_um3": {"400 to 700 nm": 16, "700 to 1350 nm": 15}, "mean_interband_ε2_from_800_to_2500_nm": 5.3}, "structure": {"cell": {"a": 7.582, "b": 4.397, "c": 7.705, "beta": 109.39}, "sites": [["La", "2m", 0.2574, 0, 0.7681], ["La", "2n", 0.2474, 0.5, 0.2364], ["Ge", "1a", 0, 0, 0], ["Te", "1f", 0, 0.5, 0.5], ["Se", "1e", 0.5, 0.5, 0], ["Se", "1g", 0.5, 0, 0.5]], "relaxed_in": "r²SCAN+rVV10", "starting_structure": "a calculated one from the Alexandria database"}, "ground_state": {"method": "r²SCAN+rVV10", "program": "dft", "energy_above_hull_meV_per_atom": 25, "magnetic_order": "none"}, "notes_on_the_results": {"notes": ["The free electrons' plasma energy is 3.51 eV (3.7 at 3° from a, 3.6 along b and 3.2 nearly perpendicular to the ab plane). The plasmon is given for light polarised in the direction in which the crystal conducts best. That polarisation's ε₁ first rises through zero at 1.22 eV, but with an ε₂ of 3.3 that is too damped to count as a plasmon. With such a loss a zero counts only if its width is under a fifth of its energy, and this one's width is 0.29 eV, which depends on the assumed damping. The lowest zero that is sharp, or has little loss, is the plasmon at 10.97 eV.", "Up to 8 eV, the mean ε₂ of the transitions between bands has local peaks of 6.8 at 1.8 eV and 8.9 at 5.1 eV. For light polarised in the direction in which the crystal conducts best, the ε₂ of the transitions between bands is already over 1 at 0.3 eV, the lowest energy that is looked at, so no onset is given. A clear window, in which it stays under 1 just above the plasmon, is looked for only where the plasmon lies under 5 eV.", "At 633 nm, depending on the polarisation, the reflectance runs from 27 to 29%, a contrast of 3 points by the unrounded values.", "Between 0.5 and 5 eV, a small sphere of it in water absorbs with its most prominent peak at 1.10 eV, where its cross-section for each volume is 31 μm² per μm³ and ε is −3.5 + 2.6i for the polarisation that absorbs most. The sphere's plasmon needs ε₁ near −3.5 and a small ε₂.", "From 6.31 eV to 6.61 eV, ε₁ is negative for one polarisation and positive for another. But to count as hyperbolic it has to be larger in size than ε₂ in both, and no such range is 0.05 eV wide. Within that stretch it comes nearest at 6.48 eV, where ε is −0.68 + 7.5i along b and 0.69 + 7.9i perpendicular to the ab plane."]}, "run_times": {"this_property": ["r²SCAN+rVV10 single point with independent-particle optics (8 atoms, 250 k-points, 168 bands, k·p interpolation between the k-points): 53 s on 16 vCPUs (AMD EPYC)."]}}